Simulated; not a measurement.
{"step": "Ti(CH3)2(NH3)Cp2* → Ti(CH3)(NH3)Cp2* + CH3*", "abbreviations": {"Cp": "cyclopentadienyl, C5H5"}, "face": "TiN(100)", "about": "Part of a network of reactions for the thermal atomic layer deposition of TiN on itself. The slab was cut from the crystal at rev-vdW-DF2's lattice (a = 4.230 Å), and is 6.4 Å thick, with its lowest 50% of atoms held and N and Ti outermost. In rev-vdW-DF2 it had the lowest surface energy of 6 endings with the film's own formula, of 6 low-index faces that aren't polar, each in its smallest cell. In rev-vdW-DF2's tests of this slab with Cl, CO and an adatom, a finer k-mesh than the energies' moved an energy of adsorption by up to 0.03 eV (1.4%), a wider cell (where the site was the same) by 0.010 eV (0.5%), and more held layers by 0.12 eV (6.2%), where the percentages are of those energies' mean size. Its low work function can bring the program's warning of density in the vacuum, but 7.5 Å more vacuum moved the energies of NH₃, NH₂ and Br by under 0.001 eV (0.1% of their binding). Vibrations are taken on a rigid slab, so by the reduced mass the stretch of a bond to one of its N, other than H's, can be a quarter or more too low.", "method": "Plane-wave PAW DFT in our DFT code. rev-vdW-DF2 made the structures and vibrations, from starts that learned potentials proposed, and r²SCAN+rVV10, optB88-vdW and RPBE are single points on those structures. optB88-vdW is close kin to rev-vdW-DF2, so their agreement shows little, and RPBE has no dispersion, so it binds large fragments too weakly. A star marks what is adsorbed. Each fragment is alone in its cell on a clean face, where a film that grows is crowded and rough. Energies are electronic, with no zero-point energy unless they say so. The slab is Ti60N60, with its lowest 60 atoms held, in a cell of 1.34 nm² by 27.5 Å, with a dipole correction. Its k-mesh is 2×2 shifted for structures and 2×2 shifted for energies, which are extrapolated from a Gaussian smearing of 0.2 eV. Each energy had a search for lower electronic states. rev-vdW-DF2's also tested for a magnet, and the other methods have spin only where it found one. Wavenumbers are with the slab held still, so by the reduced mass the stretch of a bond to one of its atoms is too low, by up to about half where that atom is much the lighter. Reactants and products are each at their lowest found, and apart, from runs that aren't among those timed here. Atoms count as bonded within 1.22 times the sum of their covalent radii plus 0.1 Å, and hollows of different stacking aren't told apart.", "search": "The learned potential PET-MAD began 18 scans and 40 guesses with the bonds half made, and refined the lowest, which it also tried at 24 other places. Another learned potential climbed from 32 copies of the lowest tops. DFT tried 4 of the lowest paths, and a lower one may exist. Moves between sites and conformers are taken to be faster than the step. One calculator jumped between all these structures, which is the likely cause of any warning on its trajectory's energy.", "known_errors": ["Against 15 barriers of small molecules on Ru, Rh, Ir and NiAl, derived from measurements (three are those of functionals that match molecular beams, one of them RPBE), the mean absolute error was 0.41 eV (46% of the mean size) in rev-vdW-DF2, 0.50 (55%) in r²SCAN+rVV10, 0.35 (39%) in optB88-vdW and 0.16 (18%) in RPBE. On average rev-vdW-DF2 put the 7 from the gas 0.56 eV (77%) too low, the 5 splittings on the surface 0.29 eV (31%) too low and the 3 recombinations 0.28 eV (22%) too high. In rev-vdW-DF2, 29 differences between them of over 0.2 eV (0.87 on average) were 58% off, and 86% had the right sign. So rev-vdW-DF2 missed our pass mark (0.2 eV and 25%, with differences under 50% off and 85% right in sign). RPBE met it. Trends between faces are barely tested. No measured case had a halogen, a precursor or a large ligand, or was on Mo or a silicide.", "In all 26 whole reactions that were checked against tabulated enthalpies (of metal halides, carbonyls and RuO₄), all four methods put the way from the gaseous precursor to the film too far uphill, by a mean 1.6 to 1.9 eV a molecule (47% to 57% of the mean size). Their spread doesn't show this error, and how it's shared among the steps is unknown.", "A random 162 steps were searched again on PET-MAD alone, about three times as hard and from another seed. In rev-vdW-DF2 its top was over 0.1 eV lower (about 14% of a typical barrier) in 24, and that much higher in 11. Only 10 of the lower ones were converged saddles that lead to the products, and those were at most 0.5 eV lower.", "As a test of the program alone, VASP made r²SCAN+rVV10 single points on the same structures for 1099 steps of smaller fragments without spin. Its barriers differed from our DFT code's by a mean 0.004 eV (0.6% of their mean size), and by at most 0.03."], "outcome": "The top is a saddle that was converged on DFT's forces, with a negative curvature along its mode. DFT relaxations from its two sides gave the structures before and after it. Those could stop at 0.05 eV/Å, so either may be a shelf and no true minimum.", "reaction_energy_eV": {"r²SCAN+rVV10": -0.42, "optB88-vdW": -0.27, "RPBE": -0.74, "signs": "agree"}, "in_rev-vdW-DF2": {"apart": {"Ti(CH3)2(NH3)Cp2*": "no bond to the slab", "Ti(CH3)(NH3)Cp2*": "no bond to the slab", "CH3*": "C to 1 Ti"}, "along_the_path": {"before": {"parting_Ti1–C6_Å": 2.21, "bonded": "C to 1 Ti"}, "top": {"eV_against_the_top_on_the_structures_mesh": 0.0, "parting_Ti1–C6_Å": 2.51, "bonded": "C to 1 Ti (×2)"}, "after": {"eV_against_the_top_on_the_structures_mesh": -0.93, "parting_Ti1–C6_Å": 4.58, "bonded": "C to 1 Ti"}}, "at_the_top": {"bonds_to_the_slab_Å": {"C6–Ti(s)": [2.36], "C22–Ti(s)": [2.6]}, "own_bonds_Å": {"Ti1–C2": 2.17, "Ti1–C6": 2.51, "Ti1–C10": 2.42, "Ti1–C12": 2.37, "C10–C12": 1.42, "Ti1–C14": 2.32, "C12–C14": 1.42, "Ti1–C16": 2.34, "C14–C16": 1.43, "Ti1–C18": 2.4, "C10–C18": 1.42, "C16–C18": 1.42, "Ti1–C20": 2.48, "C20–C22": 1.44, "C22–C24": 1.41, "C24–C26": 1.41, "C20–C28": 1.42, "C26–C28": 1.41, "Ti1–N30": 2.25}, "bader_charge_e": -0.53, "bader_charges_e": {"Ti1": 1.63, "C2": -0.39, "C6": -0.51, "C10": -0.13, "C12": -0.12, "C14": -0.15, "C16": -0.16, "C18": -0.15, "C20": -0.25, "C22": -0.2, "C24": -0.08, "C26": -0.07, "C28": -0.08, "N30": -1.03}, "work_function_eV": {"clean": 3.18, "with_it": 2.8}, "d_band_centre_of_the_bonded_atoms_when_clean_eV": 0.79, "moment_of_the_cell_μB": 0.92, "largest_move_of_a_slab_atom_Å": 0.17, "structure_Å": "Ti1 0.00 0.00 4.20; C2 -1.65 0.12 5.61; H3 -1.34 0.13 6.67; H4 -2.40 -0.68 5.47; H5 -2.17 1.08 5.40; C6 0.79 1.51 2.36; H7 0.07 2.29 2.61; H8 1.82 1.63 2.72; H9 0.45 0.52 2.08; C10 0.74 -2.29 3.97; H11 0.21 -2.99 3.33; C12 0.45 -2.03 5.33; H13 -0.34 -2.49 5.92; C14 1.35 -1.03 5.78; H15 1.39 -0.61 6.79; C16 2.19 -0.66 4.69; H17 2.99 0.07 4.70; C18 1.80 -1.45 3.57; H19 2.27 -1.42 2.58; C20 -1.64 -0.85 2.55; H21 -0.64 -1.11 2.18; C22 -2.29 0.44 2.44; H23 -1.80 1.41 2.32; C24 -3.65 0.25 2.74; H25 -4.39 1.05 2.84; C26 -3.88 -1.12 2.99; H27 -4.83 -1.57 3.25; C28 -2.65 -1.80 2.87; H29 -2.49 -2.87 3.00; N30 0.49 1.89 5.32; H31 0.44 1.75 6.33; H32 -0.22 2.59 5.08; H33 1.40 2.30 5.08; Ti(s) 0.85 1.70 0.01; Ti(s) -2.07 0.95 -0.10"}}, "notes": ["Whatever has over nine atoms other than H is in a wider cell than the rest. Each energy is taken against its own cell's clean slab."], "run_times": ["a search for a fragment's poses with the learned potential PET-MAD (153 atoms): 1,980 s on 16 vCPUs (AMD EPYC).", "a search for a step's saddles with the learned potential PET-MAD (153 atoms): 2,479 s on 16 vCPUs (AMD EPYC).", "rev-vdW-DF2 search for a saddle and its ends in our DFT code, with the learned potential PET-MAD choosing the steps, 2 runs (153 atoms): 2,367 to 26,754 s each on 16 vCPUs (AMD EPYC, Intel Xeon).", "rev-vdW-DF2 relaxation of a slab in our DFT code (120 atoms): 53 s on 16 vCPUs (AMD EPYC).", "rev-vdW-DF2 single point on a slab in our DFT code, with a search for lower electronic states, 3 runs (120 to 153 atoms): 42 to 1,447 s each on 16 vCPUs (AMD EPYC, Intel Xeon).", "r²SCAN+rVV10 single point on a slab in our DFT code, with a search for lower electronic states, 2 runs (120 to 153 atoms): 413 to 515 s each on 16 vCPUs (AMD EPYC, Intel Xeon).", "optB88-vdW single point on a slab in our DFT code, with a search for lower electronic states, 2 runs (120 to 153 atoms): 58 to 956 s each on 16 vCPUs (AMD EPYC, Intel Xeon).", "RPBE single point on a slab in our DFT code, with a search for lower electronic states, 2 runs (120 to 153 atoms): 42 to 554 s each on 16 vCPUs (AMD EPYC, Intel Xeon).", "searches for saddles and their ends with a learned potential, and not DFT (153 atoms): 29 s on one shared H100.", "rev-vdW-DF2 force constants of an adsorbate by finite differences in our DFT code, 6 runs (153 atoms): 1,781 to 4,804 s each on 16 vCPUs (AMD EPYC, Intel Xeon)."]}